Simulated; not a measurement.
{"formula": "V3SbO9", "space_group": "Cc", "property": "band gap", "method": {"name": "HSE06, without phonons or spin–orbit coupling, but for the values that name the coupling", "program": "dft", "known_error": "In our tests on 25 oxides of early transition metals to which it gave 2 to 4 eV, HSE06 missed the measured gap, mostly an edge of absorption, by 0.4 eV on average, and was usually too wide."}, "notes": ["The change that spin–orbit coupling makes to the gap is from HSE06 made self-consistent with it.", "Coordinates of k are in the reciprocal axes of the conventional cell."], "caution": "The crystal's structure or ground state is in some doubt; see the notes after the results.", "values": {"band_gap_eV": 3.0, "gap_type": "indirect, but nearly direct", "valence_top_at": "Γ", "conduction_bottom_at": "zone-boundary point k = (1, 0, 0)", "least_direct_gap_eV": 3.02, "least_direct_gap_at": "zone-boundary point k = (1, 0, 0)", "band_gap_with_spin_orbit_eV": 2.99, "least_direct_gap_with_spin_orbit_eV": 3.02}, "structure": {"cell": {"a": 14.661, "b": 7.745, "c": 10.191, "beta": 130.83}, "sites": [["V", "4a", 0, 0.0581, 0], ["V", "4a", 0.0904, 0.4135, 0.9151], ["V", "4a", 0.3725, 0.1538, 0.5617], ["Sb", "4a", 0.2436, 0.2701, 0.7415], ["O", "4a", 0.0696, 0.2001, 0.9532], ["O", "4a", 0.085, 0.1163, 0.6088], ["O", "4a", 0.1227, 0.4495, 0.5726], ["O", "4a", 0.1984, 0.4144, 0.9106], ["O", "4a", 0.2599, 0.2063, 0.5642], ["O", "4a", 0.3139, 0.0893, 0.3719], ["O", "4a", 0.37, 0.4922, 0.8175], ["O", "4a", 0.4702, 0.3314, 0.6209], ["O", "4a", 0.4586, -0.0175, 0.7109]], "relaxed_in": "r²SCAN", "starting_structure": "a calculated one from the Alexandria database"}, "ground_state": {"method": "r²SCAN", "program": "dft", "energy_above_hull_meV_per_atom": 32, "band_gap_eV": 2.15, "band_gap_with_spin_orbit_eV": 2.14, "magnetic_order": "none"}, "notes_on_the_results": {"notes": ["The remaining notes are on the crystal's structure and ground state.", "The crystal's relaxation moved far from the starting structure."]}, "run_times": {"this_property": ["HSE06 single point with band energies, 2 runs (26 atoms): 34 s (16 k-points, bands at 1 k-point) and 49 s (3×3×3 k-mesh, bands at 6 k-points) on 16 vCPUs (AMD EPYC).", "HSE06+SOC single point with band energies (26 atoms, 16 k-points, bands at 1 k-point): 2.1 min on 32 vCPUs (AMD EPYC).", "Together these used 91 vCPU-minutes."]}}